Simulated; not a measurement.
{"formula": "Co5Ge7", "space_group": "I4mm", "property": "Bader charges", "method": {"name": "r²SCAN, with Bader's analysis of the density", "program": "our DFT code", "known_error": "In our tests on over 100 crystals, our DFT code's and VASP's mean charges of an element differed by 0.01 e in the median, and by about 0.3 e at most, in perchlorates, where our DFT code's match a calculation with all the electrons."}, "notes": ["Sites are numbered by element in the order of the structure's list, and are given only where an element's atoms differ by 0.05 e or more.", "A Bader charge is not an oxidation state: in a salt it's usually smaller, and in an alloy it also counts how the atoms share the space.", "Our own script averages the atoms' charges, and gives any maximum of the density on a bond between two like atoms of a non-metal or metalloid to those atoms.", "Electrons between the atoms, as in an electride, count as an atom's unless the density has a maximum there.", "The remaining notes are on the crystal's structure and ground state.", "r²SCAN puts the magnetic metals Cr, Fe and Co too low in energy beside many of their compounds, so one that has been made can seem unstable, most of all where that element is among its competing phases."], "structure": {"cell": {"a": 7.544, "c": 5.742}, "sites": [["Co", "2a", 0, 0, 0], ["Co", "8d", 0.2427, 0, 0.3241], ["Ge", "2a", 0, 0, 0.6039], ["Ge", "4b", 0, 0.5, 0.0798], ["Ge", "8c", 0.2151, 0.2151, 1.0002]], "relaxed_in": "r²SCAN", "starting_structure": "a guess, made by putting other elements into a known structure and scaling its cell"}, "values": {"mean_charges_e": {"Co": -0.25, "Ge": 0.18}, "charges_of_unlike_sites_e": {"Co1": -0.32, "Co2": -0.23, "Ge1": 0.12, "Ge2": 0.21, "Ge3": 0.18}, "mean_basin_volumes_Å3": {"Co": 11.7, "Ge": 15.0}}, "ground_state": {"method": "r²SCAN", "program": "our DFT code", "energy_above_hull_meV_per_atom": 34, "magnetic_order": "none"}, "run_times": {"this_property": ["Our DFT code, r²SCAN single point with Bader charges (12 atoms, 9×9×9 k-mesh): 64 s on 4 vCPUs (AMD EPYC)."]}}